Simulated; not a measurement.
{"formula": "Tl3PO4", "space_group": "P6_3", "property": "surface energy and band edges", "of": {"face": "(1 0 -1 0)", "termination": "Tl, with O at 0.35 Å beneath it as cut"}, "method": {"name": "r²SCAN on a slab, with HSE06 for the band edges that are marked so", "program": "dft", "known_error": "In our tests on ten faces, ionisation energies were on average 0.4 eV off in HSE06 and 0.8 in r²SCAN, and up to 1.1 and 1.7 too low (MgO), and seven faces' affinities 0.3 and 0.4 eV off on average, and up to 0.9 and 1.2; the surface energy is untested."}, "notes": ["The cut breaks 4.6 Tl–O (2.54 Å) bonds per nm², for the two new faces together.", "The slab is bare and stoichiometric. A learned potential (PET-OMat) chose its cut and starting positions, from which r²SCAN relaxed it, with its middle held. A reconstruction may have been missed.", "The remaining notes are on the crystal's structure and ground state.", "The gap in r²SCAN is typically 20 to 30% too narrow, by our tests.", "With spin–orbit coupling a gap in r²SCAN is usually too narrow, so it needn't be nearer the real one than the gap without."], "structure": {"cell": {"a": 8.527, "c": 5.088}, "sites": [["Tl", "6c", 0.0904, 0.3594, 0], ["P", "2b", "1/3", "2/3", 0.4871], ["O", "2b", "1/3", "2/3", 0.1794], ["O", "6c", 0.1383, 0.5374, 0.5829]], "relaxed_in": "r²SCAN", "starting_structure": "a calculated one from the Materials Project", "slab": {"atoms": 48, "thickness_A": 22.2, "surface_cell": {"a": 5.09, "b": 8.53, "gamma": 90.0}}}, "values": {"surface_energy_J_per_m2": 0.16, "ionisation_energy_eV": 5.23, "electron_affinity_eV": 2.26, "ionisation_energy_hse06_eV": 5.49, "electron_affinity_hse06_eV": 2.06, "gap_at_face_eV": 2.97, "tensile_surface_stress_averaged_over_directions_N_per_m": 0.2, "outer_atoms_move_out_from_slab_middle_A": {"Tl": -0.09}}, "ground_state": {"method": "r²SCAN", "program": "dft", "energy_above_hull_meV_per_atom": 0, "magnetic_order": "none"}, "notes_on_the_results": {"notes": ["The values leave out spin–orbit coupling, which takes the crystal's gap from 2.97 to 2.81 eV, and can move both band edges."]}, "run_times": {"this_property": ["The learned potential PET-OMat, first guess at the structure, which DFT may not use (16 atoms): 12 s on 4 vCPUs (AMD EPYC).", "The learned potential PET-OMat, screening and relaxations of candidate slabs, 4 runs: from 3.8 min (at most 200 atoms, 1 face) to 8.1 min (at most 128 atoms, 13 faces) on 16 vCPUs, summing to 20 min.", "r²SCAN relaxation in a fixed cell, 6 runs (cell with vacuum): from 16 s (32 atoms, 8 k-points, 6 steps) to 2.4 min (128 atoms, 4 k-points, 7 steps) on 16 vCPUs, summing to 6.0 min.", "r²SCAN single point, 7 runs (cell with vacuum): from 15 s (32 atoms, 12 k-points) to 93 s (128 atoms, 4 k-points) on 16 vCPUs, summing to 5.3 min.", "r²SCAN single point, 5 runs: from 9 s (16 atoms, 48 k-points) to 31 s (48 atoms, 3 k-points, cell with vacuum) on 4 vCPUs (AMD EPYC), summing to 87 s.", "r²SCAN single point with band energies, 3 runs (cell with vacuum): from 54 s (48 atoms, 12 k-points, bands at 22 k-points) to 3.9 min (128 atoms, 4 k-points, bands at 13 k-points) on 16 vCPUs (AMD EPYC), summing to 6.0 min.", "r²SCAN single point with band energies, 2 runs (16 atoms, bands at 1 k-point): 10 s (45 k-points) and 10 s (36 k-points) on 4 vCPUs (AMD EPYC).", "HSE06 single point with band energies (16 atoms, 45 k-points, bands at 2 k-points): 49 s on 16 vCPUs (AMD EPYC).", "HSE06 single point, 3 runs (cell with vacuum): from 55 s (32 atoms, 6 k-points) to 4.2 min (80 atoms, 3 k-points) on 16 vCPUs (AMD EPYC), summing to 6.2 min.", "Together these used 12 vCPU-hours.", "These runs were for 3 cuts of its faces together."]}}